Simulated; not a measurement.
{"formula": "Y3Rh2Si4", "space_group": "C2/m", "property": "orbital make-up of the electronic states", "method": {"name": "r²SCAN, with Löwdin's projections of the states", "program": "our DFT code", "known_error": "In our tests on 61 crystals, our DFT code and VASP agreed within 0.05 eV on a centre and 1 point on a share nine times in ten, but another choice of orbitals often changes a share by 10 to 60% of itself, and typically moves a centre by 0.1 eV, or by 0.3 for an early metal's d and 0.7 for a metal's p."}, "notes": ["Our DFT code projects the states on free atoms' orbitals, made orthogonal by Löwdin's method, and our own script averages over energy, so counts and shares are approximate.", "A shell's centre is the mean energy of the middle 80% of its filled states, over all its element's atoms, and its marks are the means around their 10% and 90% points. Its count includes its share of the bonds, so a formally empty shell has one too.", "Energies are from the Fermi level, and states are counted down to −12 eV, or −17 for Y 4d and Si 3p. A shell may have gaps between its marks, so its centre is a mean and needn't be a level. Weight in a distant band can pull a mark far out, and the centre too.", "Densities of states are of both spins, and are converged to about 5%, except beside narrow peaks and in dips. Those at the Fermi level are averaged over about 0.1 eV, so beside a steep edge they take in its tail.", "The rest of the states lies in shells that aren't named, such as most elements' outer s, or in no orbital, as between the atoms. Most metals' empty p shells aren't projected on, so their neighbours' counts and shares take in part of that weight.", "The d shell of Y is wide enough to take in part of the neighbours' states, so its weight in the filled states and at the Fermi level can be too high."], "values": {"filled_shells": {"Y 4d": {"electrons_per_atom": 2.2, "centre_eV": -2.64, "lower_mark_eV": -7.6, "upper_mark_eV": -0.4}, "Rh 4d": {"electrons_per_atom": 8.4, "centre_eV": -3.32, "lower_mark_eV": -5.2, "upper_mark_eV": -1.4}, "Si 3p": {"electrons_per_atom": 2.8, "centre_eV": -3.31, "lower_mark_eV": -6.0, "upper_mark_eV": -0.9}}, "states_at_the_fermi_level_per_eV_per_atom": 0.46, "mean_states_per_eV_per_atom_in_ranges_from_the_fermi_level": {"−1.5 to 0 eV": 0.5, "−0.3 to 0 eV": 0.47, "0 to 0.3 eV": 0.54, "0 to 1.5 eV": 0.48}, "shares_at_the_fermi_level_percent": {"Y 4d": 48, "Si 3p": 22, "Rh 4d": 21, "the rest": 9}, "states_at_the_fermi_level_per_eV_per_atom_of_its_element": {"Y 4d": 0.67, "Rh 4d": 0.44, "Si 3p": 0.23}}, "structure": {"cell": {"a": 10.714, "b": 4.128, "c": 8.011, "beta": 108.25}, "sites": [["Y", "2a", 0, 0, 0], ["Y", "4i", 0.3826, 0, 0.3037], ["Rh", "4i", 0.31, 0, 0.638], ["Si", "4i", 0.0976, 0, 0.4053], ["Si", "4i", 0.2797, 0, 0.9258]], "relaxed_in": "r²SCAN", "starting_structure": "a calculated one from the Alexandria database"}, "ground_state": {"method": "r²SCAN", "program": "our DFT code", "energy_above_hull_meV_per_atom": 57, "magnetic_order": "none"}, "notes_on_the_results": {"notes": ["Within 1.5 eV of the Fermi level the density of states, per eV and atom and averaged over about 0.1 eV, is highest (0.64) at +0.30 eV. Within 1.5 eV of the Fermi level it is lowest (0.33) at +0.55 eV."]}, "run_times": {"this_property": ["Our DFT code, r²SCAN single point with density of states (9 atoms, 405 k-points, 2,601-point k-mesh for the density of states): 36 s on 16 vCPUs (AMD EPYC)."]}}